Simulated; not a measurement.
{"formula": "KAgTiF6", "space_group": "P312", "property": "spin–orbit splittings at the band edges", "method": {"name": "r²SCAN with spin–orbit coupling", "program": "dft", "known_error": "In our tests on 11 semiconductors with no atom heavier than tellurium, r²SCAN's split-off energies were typically 5% under the measured ones (in Carrier and Wei, arXiv:cond-mat/0403409), while its gaps are usually too narrow, and its spin splittings have had only one test against measurement (Sakano et al., arXiv:1205.3005)."}, "notes": ["The bands, and so the gap, were made self-consistent with spin–orbit coupling, with no atom moved.", "The remaining notes are on the crystal's structure and ground state.", "r²SCAN puts Cu's and Ag's filled d levels too high, so such a compound's gap is typically 1 to 2 eV too narrow, and can close."], "structure": {"cell": {"a": 5.915, "c": 5.112}, "sites": [["K", "1a", 0, 0, 0], ["Ag", "1d", "1/3", "2/3", 0.5], ["Ti", "1f", "2/3", "1/3", 0.5], ["F", "6l", 0.4071, 0.0698, 0.7081]], "relaxed_in": "r²SCAN", "starting_structure": "a calculated one from the Alexandria database"}, "values": {"r²SCAN_gap_without_the_coupling_eV": 2.94, "r²SCAN_gap_with_the_coupling_eV": 2.83, "valence_top_at": "A", "conduction_bottom_at": "Γ", "valence_spin_splitting_meV": 0, "valence_spin_splitting_coefficient_α_eV_Å": "under 0.05", "conduction_spin_splitting_meV": 0, "conduction_spin_splitting_coefficient_α_eV_Å": "under 0.05"}, "ground_state": {"method": "r²SCAN", "program": "dft", "energy_above_hull_meV_per_atom": 31, "magnetic_order": "none"}, "notes_on_the_results": {"notes": ["Without the coupling, the conduction edge at Γ has three levels within 144 meV. With it, the second pair of levels there lies 135 meV higher than the first, and the third 159 meV higher. The closest fit to one threefold level has a split-off energy of 33 meV. That doesn't count as a value, since unrelated levels can fit so small an energy by chance.", "Without the coupling, the valence edge isn't a threefold level that lies clear of the other bands, so it gets no split-off energy.", "Spins at the valence edge: the band's two branches lie within 1 meV of each other. Near A they have no splitting that is linear in k, or one with a coefficient under 0.05 eV Å. The fit gives about 0.015, which is too small to be resolved here.", "Spins at the conduction edge: the band's two branches lie within 1 meV of each other. Near Γ they have no splitting that is linear in k, or one with a coefficient under 0.05 eV Å. The fit gives about 0.026, which is too small to be resolved here."]}, "run_times": {"this_property": ["r²SCAN+SOC single point with band energies (9 atoms, 80 k-points, with a search for the band edges over many further k-points): 12 s on 16 vCPUs (Intel Xeon)."]}}